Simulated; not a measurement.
{"formula": "FeO3", "space_group": "C2/m", "property": "refractive index and optical absorption", "method": {"name": "r²SCAN+U+rVV10 by independent particles, moved to HSE06's gap, without excitons, local fields, phonons or spin–orbit coupling", "program": "dft", "known_error": "We have no test on magnets, and in our tests on 54 other crystals with direct gaps over 1.2 eV, it missed the refractive index measured below the gap by 3% on average."}, "notes": ["Those differ slightly, which adds to the error of any difference between the runs, and can by itself fail a check.", "In a magnet one shift for all transitions is crude, and those within an ion's own shell, which colour many such crystals, are missing. Its magnetic order, with its orbitals, has less symmetry than the given structure, and so adds to any difference between polarisations. Domains, or warmth, would average that part out. Local fields would lower the index and the absorption most for light polarised perpendicular to its chains.", "Local fields, which are strong in an O–O pair, would lower the index most along its bond, and can halve the birefringence.", "The onsets share the error of HSE06's gap. In our tests on 44 magnetic insulators of 3d metals, HSE06 missed the measured gap, mostly an edge of absorption, by 0.7 eV on average, and was usually too wide.", "The remaining notes are on the crystal's structure and ground state.", "In our tests on oxides, the gap in r²SCAN with a U missed measured ones by 0.5 eV on average, and was about as often too wide as too narrow.", "r²SCAN+U+rVV10 can choose the wrong magnetic order, or give one to a crystal that really has none."], "caution": "The crystal's structure or ground state is in some doubt; see the notes after the results.", "values": {"refractive_index_at_long_wavelengths": 2.18, "electronic_permittivity": 4.89, "refractive_index_at_589_nm": 2.39, "refractive_index_at_589_nm_by_polarisation": {"at 5° from a": 1.83, "nearly perpendicular to the ab plane": 2.39, "at 6° from b": 2.96}, "birefringence_at_long_wavelengths": 0.863, "birefringence_at_589_nm": 1.13, "abbe_number": 5.9, "onset_of_direct_absorption_at_1_per_μm_eV": 2.87, "onset_above_band_gap_eV": 0.15, "onset_of_direct_absorption_at_10_per_μm_eV": 3.05, "direct_absorption_at_589_nm_per_μm": 0, "efficiency_of_an_ideal_solar_cell_0.5_μm_thick_by_direct_absorption_percent": 5.7}, "structure": {"cell": {"a": 15.764, "b": 2.748, "c": 5.371, "beta": 107.44}, "sites": [["Fe", "4i", 0.1883, 0, 0.2762], ["O", "4i", 0.0161, 0, 0.117], ["O", "4i", 0.3202, 0, 0.4945], ["O", "4i", 0.3244, 0, 0.9471]], "relaxed_in": "r²SCAN+U+rVV10 (U = 2.5 eV on Fe)", "starting_structure": "a calculated one from the Alexandria database"}, "ground_state": {"method": "r²SCAN+U+rVV10", "program": "dft", "energy_above_hull_meV_per_atom": 282, "magnetic_order": "antiferromagnetic"}, "notes_on_the_results": {"notes": ["Every transition is moved up by 1.01 eV, which makes the least direct gap 2.85 eV, as in HSE06. The band gap in HSE06 is 2.72 eV, and without phonons nothing is absorbed between the two.", "The transition across r²SCAN+U+rVV10's least direct gap is weak: its Kane energy 2|p|²/m is 0.05 eV, as a mean over polarisations. No transition at that point up to 3.0 eV higher has a mean Kane energy of 1 eV.", "Some polarisation reaches 1 per μm at 2.85 eV, and at 3.01 eV all of them do, a spread of 0.16 eV. The first polarisation lies at 23° from b and the last at 29° from a, 81° apart.", "Up to 10 eV, the mean ε₂, smoothed by 0.1 eV, has peaks of 7.5 at 3.3 eV, 6.7 at 4.5 eV, 2.6 at 8.6 eV and 1.3 at 9.3 eV.", "The mean indices, the absorption, its onsets and the efficiency are from n and k averaged over the three principal polarisations, whose permittivities are the eigenvalues of the complex tensor. The electronic permittivity is the mean of those eigenvalues in the static limit, and so needn't be the mean index squared.", "Sunlight (AM1.5G) offers 3.8 mA/cm² above the band gap of 2.72 eV, of which a film 500 nm thick on a mirror, with no reflection at its front, absorbs 2.6 by direct transitions. With only the radiative loss of a perfect absorber with that gap, a film's efficiency would be 5.7%.", "The remaining notes are on the crystal's structure and ground state.", "The crystal holds O₂ or O₃ units that are hardly reduced. They gain from oxygen's fitted energy without having reacted, so it looks more stable than it is.", "In its magnetic order, a distortion strains the crystal by up to 0.4% and shifts atoms by up to 0.01 Å, which is averaged out in the structure that is given."]}, "run_times": {"this_property": ["HSE06 single point with band energies (16 atoms, 40 k-points, bands at 6 k-points, spin-polarised): 2.3 min on 16 vCPUs (Intel Xeon).", "PBEsol+U single point (16 atoms, 18 k-points, spin-polarised): 8 s on 4 vCPUs (Intel Xeon).", "PBEsol+U single point (16 atoms, 18 k-points, spin-polarised): 17 s on 16 vCPUs (Intel Xeon).", "PBEsol+U search for the lowest filling of the orbitals (16 atoms, 18 k-points, spin-polarised, light settings): 9 s on 4 vCPUs (Intel Xeon).", "HSE06 single point with band energies (16 atoms, 40 k-points, bands at 6 k-points, spin-polarised): 8.7 min on 16 vCPUs (Intel Xeon).", "r²SCAN+U+rVV10 single point with independent-particle optics, 2 runs (16 atoms, 240 k-points, spin-polarised): 3.5 min (1 k-point for the optics, 44 empty bands) and 28 min (68 empty bands, k·p interpolation between the k-points) on 16 vCPUs (Intel Xeon).", "Together these used 11 vCPU-hours."]}}